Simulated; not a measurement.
{"formula": "Ra2MnZn2As2O2", "space_group": "I4/mmm", "property": "relaxed structure and formation energy", "method": {"name": "r²SCAN", "program": "dft", "known_error": "On magnetic metals in our tests, it missed measured formation enthalpies by 0.08 eV per atom and volumes by 2% on average."}, "notes": ["DFT took every step of the relaxation. No distortion of lower symmetry was looked for, except any that an order of spins or orbitals brings, so the crystal may be unstable against one.", "The values with spin–orbit coupling rest on a further run, with no atom moved and the spins started along c. All the others leave it out.", "The hull is built from a list of measured and predicted phases of these elements, in the same method. Most of those were relaxed by a learned potential and then loosely by DFT, which in a few left the potential's cell as it was.", "In our tests the cohesive energies of 22 transition metals missed by 0.4 eV per atom on average, and a compound carries its elements' errors in proportion.", "The states at the Fermi level are averaged over about 0.1 eV.", "Our list of phases has no other structure of this formula, so none was compared.", "Nearly all the compounds of Ra from which the hull is built are copies of like elements' compounds, so a missing competing phase is likelier than usual.", "Radium has no stable isotope, so this crystal is radioactive.", "r²SCAN can give a metal moments that are too large, or that the real one lacks, and can choose the wrong order."], "caution": "Some of these results are doubtful; see the notes after them.", "structure": {"cell": {"a": 4.264, "c": 20.195}, "sites": [["Ra", "4e", 0, 0, 0.4073], ["Mn", "2a", 0, 0, 0], ["Zn", "4d", 0, 0.5, 0.25], ["As", "4e", 0, 0, 0.1786], ["O", "4c", 0, 0.5, 0]], "relaxed_in": "r²SCAN", "before_relaxation": {"source": "a guess, made by putting other elements into another crystal's structure, with its cell estimated from like compounds, by learned potentials and a fit to DFT's volumes", "space_group": "I4/mmm", "cell": {"a": 4.161, "c": 22.356}, "sites": [["Ra", "4e", 0, 0, 0.4094], ["Mn", "2a", 0, 0, 0], ["Zn", "4d", 0, 0.5, 0.25], ["As", "4e", 0, 0, 0.1748], ["O", "4c", 0, 0.5, 0]]}}, "values": {"formation_energy_eV_per_atom": -1.457, "energy_above_hull_meV_per_atom": 9, "cohesive_energy_eV_per_atom": 3.74, "band_gap_eV": 0.0, "states_at_fermi_level_per_eV_per_atom": 0.05, "unenhanced_sommerfeld_coefficient_mJ_per_K2_per_mol_of_atoms": 0.12, "density_g_per_cm3": 7.41, "volume_Å3_per_atom": 20.4, "magnetic_order": "antiferromagnetic", "kind_of_order_is_decided_in_this_method": false, "net_moment_μB_per_formula_unit": 0.0, "formation_energy_with_spin_orbit_eV_per_atom": -1.458, "band_gap_with_spin_orbit_eV": 0.0, "states_at_fermi_level_with_spin_orbit_per_eV_per_atom": 0.05, "dimensions_of_bonding": 3, "is_polar": false, "nearest_neighbours_Å": {"Mn–O": 2.13, "Zn–As": 2.57, "Ra–O": 2.84}, "neighbours": {"Ra": "4 O at 2.84 Å and 4 As at 3.48 Å [RaO₄As₄ square antiprism]", "Mn": "4 O at 2.13 Å [MnO₄ square]", "Zn": "4 As at 2.57 Å and 4 Zn at 3.02 Å [ZnAs₄ tetrahedron]", "As": "4 Zn at 2.57 Å and 4 Ra at 3.48 Å", "O": "2 Mn at 2.13 Å (180° apart) and 4 Ra at 2.84 Å"}, "shortest_distances_of_other_pairs_Å": {"Ra–Mn": 3.55, "Ra–Ra": 3.74, "Ra–Zn": 3.83}, "lowest_mixture_of_other_formulas": [{"formula": "RaZn2As2", "space_group": "Pnma", "share_of_atoms": 0.556, "formation_energy_eV_per_atom": -0.776, "structure_is_by_analogy": true}, {"formula": "RaMnO2", "space_group": "P3_121", "share_of_atoms": 0.444, "formation_energy_eV_per_atom": -2.329, "structure_is_by_analogy": true}], "energy_above_that_mixture_meV_per_atom": 9}, "notes_on_the_results": {"notes": ["Through its 4 As and 4 O, Ra shares faces with 5 Ra, edges with 4 Mn and 4 Zn, and corners with 8 Ra and 8 Zn. Through its 4 O, Mn shares edges with 8 Ra, and corners with 4 Mn (Mn–O–Mn 180°). Through its 4 As, Zn shares edges with 4 Ra and 4 Zn, and corners with 8 Ra and 4 Zn (Zn–As–Zn 112°).", "The formation energy is relative to bcc Ra, antiferromagnetic δ-Mn (lower in r²SCAN than its usual form), hcp Zn, black As (not its usual form) and O₂ molecules.", "The relaxed crystal is itself among the listed phases, one built by analogy with a form of Ba₂MnZn₂As₂O₂.", "The magnetic order is undecided, since the lowest states are too close to rank with confidence.", "Its electrons could fill whole bands, but these overlap the next by at least 1.21 eV."]}, "run_times": {"relaxation_and_ground_state": ["r²SCAN single point, 8 runs (9 atoms, spin-polarised): from 19 s (49 k-points) to 2.0 min (512 k-points) on 4 vCPUs, summing to 7.3 min.", "r²SCAN single point, 11 runs (spin-polarised): from 15 s (9 atoms, 576 k-points, light settings) to 5.7 min (18 atoms, 256 k-points) on 16 vCPUs (Intel Xeon), summing to 14 min.", "r²SCAN relaxation, 5 runs (spin-polarised): from 31 s (9 atoms, 243 k-points, 2 steps) to 2.1 min (18 atoms, 100 k-points, 7 steps) on 16 vCPUs, summing to 5.7 min.", "r²SCAN single point with band energies (18 atoms, 256 k-points, bands at 77 k-points, spin-polarised): 30 s on 16 vCPUs (AMD EPYC).", "r²SCAN single point with density of states (18 atoms, 50 k-points, 400-point k-mesh for the density of states, spin-polarised): 14 s on 16 vCPUs (AMD EPYC).", "r²SCAN+SOC single point with density of states (18 atoms, 50 k-points, 400-point k-mesh for the density of states): 7.1 min on 16 vCPUs (Intel Xeon).", "Together these used 7.8 vCPU-hours."]}}